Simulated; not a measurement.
{"formula": "TaMo3", "space_group": "Immm", "property": "phonon-limited electrical resistivity", "method": {"name": "Harmonic phonons and their coupling to the electrons by linear response in PBEsol, with spin–orbit coupling, and then the Boltzmann equation, whose result our own script scales to the converged plasma energy", "program": "dft", "known_error": "In our tests on 16 heavy metals it gave 0.6 to 1.3 times the measured resistivities, and typically 0.85 times."}, "notes": ["Its metals are perfectly ordered here, and a real alloy of them may not be. The resistivity is the ordered model's. Scattering by disorder is left out, and can far outweigh the phonons', so the disordered alloy's may be many times higher.", "The mesh of phonons stands for a supercell 13 Å wide. The electrons' smearing of 0.4 eV, with which the phonons were calculated, can hide a weak charge-density wave. For the sums over the Fermi surface, the phonons and their coupling were interpolated onto a much denser mesh.", "The resistivity that is given without an axis is the inverse of the conductivity's mean over directions, the mean free path is a mean too, and the plasma energy a root mean square.", "In our tests on 19 superconductors, which were without spin–orbit coupling, λ in PBEsol missed the value inferred from experiment by a factor of 1.4 on average.", "It's in PBEsol since we don't run r²SCAN's linear response with spin–orbit coupling."], "caution": "Some of these results are doubtful; see the notes after them.", "values": {"resistivity_300K_microohm_cm": 4.8, "resistivity_by_axis_300K_microohm_cm": {"a": 4.5, "b": 4.3, "c": 5.9}, "resistivity_rise_300K_percent_per_K": 0.38, "resistivity_77K_microohm_cm": 0.53, "resistivity_of_8nm_wire_along_best_of_three_axes_300K_microohm_cm": 13, "current_weighted_mean_free_path_300K_nm": 19, "drude_lifetime_300K_fs": 20, "electronic_thermal_conductivity_by_wiedemann_franz_300K_W_per_m_K": 150, "plasma_energy_eV": 7.2, "plasma_energy_by_axis_eV": {"a": 7.4, "b": 7.5, "c": 6.5}, "root_mean_square_fermi_speed_1e6_m_per_s": 0.83, "states_of_both_spins_at_fermi_level_per_eV_per_atom": 0.45, "electron_phonon_coupling_lambda": 0.25, "transport_electron_phonon_coupling": 0.23, "phonon_energy_below_which_half_of_the_transport_coupling_lies_meV": 25, "phonon_energy_below_which_half_of_the_resistivity_at_77K_lies_meV": 22}, "structure": {"cell": {"a": 3.184, "b": 4.501, "c": 9.013}, "sites": [["Ta", "2a", 0, 0, 0], ["Mo", "2c", 0.5, 0.5, 0], ["Mo", "4j", 0.5, 0, 0.2538]], "relaxed_in": "r²SCAN", "starting_structure": "a calculated one, made by putting other elements into a structure from the Materials Project or the Crystallography Open Database and relaxing it with the learned potential PET-OMat"}, "ground_state": {"method": "r²SCAN", "program": "dft", "energy_above_hull_meV_per_atom": 10, "magnetic_order": "none"}, "notes_on_the_results": {"notes": ["The values aren't for the structure given, but for the one to which it relaxes again in PBEsol without spin–orbit coupling, where its volume is 2.0% smaller.", "In μΩ cm, the resistivity is 1207 times the transport coupling, λ_tr, over the square of the plasma energy in eV, times 0.93 for how fully 300 K excites the phonons, and times 0.95 for the rest: the current favours the states that scatter least, and the bands change within kT of the Fermi level. The rise with temperature and the value at 77 K are by Ziman's formula, which at 77 K lay 10 to 80% above the full Boltzmann equation in our tests.", "The wire is a square one along b, the best of three directions at right angles, whose walls scatter every electron diffusely. Wires in other directions may differ: in our two tests on cubic metals, they gave up to 7% more in NiAl, and about twice as much in ReO₃.", "The mean free path isn't scaled to the converged plasma energy, and its convergence with the mesh for the Fermi surface wasn't checked. With an eighth of the points on the mesh for the Fermi surface, the resistivity comes out within 1%, and the wire's differs by under 1%. The full mesh's density of states is within 3% of the converged one. The phonons' own mesh wasn't refined. At q = (0, 0.5, 0.5) and q = (0.5, 0, 0.5) in the reciprocal axes of the cell that is given, where a distortion would double the primitive cell, the phonons are merely interpolated, so an instability there could be missed.", "The remaining notes are on the crystal's structure and ground state.", "Another structure of this formula, one from Alexandria in space group Imma, lies 8 meV per atom below the crystal."]}, "run_times": {"this_property": ["PBEsol single point (4 atoms, 128 k-points): 3 s on 4 vCPUs (AMD EPYC 9R45).", "PBEsol relaxation, 2 runs (4 atoms, 7 steps): 16 s (512 k-points) and 22 s (3,456 k-points) on 4 vCPUs.", "PBEsol+SOC DFPT electron–phonon coupling with its ground state, Boltzmann resistivity and Eliashberg equations (4 atoms, 864 k-points, 32-point q-mesh, 16,384-point fine k- and q-mesh): 1.7 h on 60 vCPUs (Intel Xeon).", "Together these used 102 vCPU-hours."]}}